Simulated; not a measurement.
{"formula": "Ba4Ga3Si20", "space_group": "Pm-3n", "property": "relaxed structure and formation energy", "method": {"name": "r²SCAN", "program": "dft", "known_error": "On alloys and other crystals with few anions or none in our tests, it missed measured formation enthalpies by 0.05 eV per atom and volumes by 1.5% on average. Its competing phases and elements may have used any of our builds. Put on one zero, their energies agreed within 0.13 meV per atom in nine of ten, but about one magnetic run in fifty ended in another state."}, "notes": ["A learned potential took the relaxation's first steps, and DFT finished it. No distortion of lower symmetry was looked for, except any that an order of spins or orbitals brings, so the crystal may be unstable against one.", "The hull is built from a list of measured and predicted phases of these elements, in the same method. Most of those were relaxed by a learned potential and then loosely by DFT, which in a few left the potential's cell as it was.", "The states at the Fermi level are averaged over about 0.1 eV.", "A label such as Ba1 counts that element's sites, in the structure's order.", "The formation energy is relative to bcc Ba, α-Ga and diamond Si.", "Our list of phases has no other structure of this formula, so none was compared.", "The relaxed crystal is itself among the listed phases, one from the Materials Project."], "values": {"formation_energy_eV_per_atom": -0.227, "energy_above_hull_meV_per_atom": 8, "cohesive_energy_eV_per_atom": 4.3, "band_gap_eV": 0.0, "states_at_fermi_level_per_eV_per_atom": 0.59, "unenhanced_sommerfeld_coefficient_mJ_per_K2_per_mol_of_atoms": 1.38, "density_g_per_cm3": 3.87, "volume_Å3_per_atom": 21.0, "magnetic_order": "none", "dimensions_of_bonding": 3, "is_polar": false, "nearest_neighbours_Å": {"Si–Si": 2.33, "Ga–Si": 2.47, "Ba–Si": 3.35}, "neighbours": {"Ba1": "20 Si (8 at 3.35 and 12 at 3.39 Å)", "Ba2": "20 Si (8 at 3.54, 8 at 3.87 and 4 at 4.03 Å) and 4 Ga at 3.69 Å", "Ga": "4 Si at 2.47 Å and 4 Ba at 3.69 Å", "Si1": "4 Si (1 at 2.33 and 3 at 2.40 Å), 4 Ba (1 at 3.35 and 3 at 3.87 Å) and 3 Ga at 3.87 Å", "Si2": "3 Si (2 at 2.40 and 1 at 2.45 Å), 1 Ga at 2.47 Å and 4 Ba (1 at 3.39, 2 at 3.54 and 1 at 4.03 Å) [10 more Si at 3.87 to 4.01 Å]"}, "lowest_mixture_of_other_formulas": [{"formula": "Si", "share_of_atoms": 0.556}, {"formula": "BaGaSi", "space_group": "P-6m2", "share_of_atoms": 0.333, "formation_energy_eV_per_atom": -0.555, "structure_is_from": "the Materials Project"}, {"formula": "BaSi2", "space_group": "Pnma", "share_of_atoms": 0.111, "formation_energy_eV_per_atom": -0.456, "structure_is_from": "the Materials Project"}], "energy_above_that_mixture_meV_per_atom": 8}, "structure": {"cell": {"a": 10.428}, "sites": [["Ba", "2a", 0, 0, 0], ["Ba", "6c", 0.25, 0, 0.5], ["Ga", "6d", 0.25, 0.5, 0], ["Si", "16i", 0.1854, 0.1854, 0.1854], ["Si", "24k", 0, 0.1176, 0.3033]], "relaxed_in": "r²SCAN", "before_relaxation": {"source": "a calculated one from the Materials Project", "space_group": "Pm-3n", "cell": {"a": 10.48}, "sites": [["Ba", "2a", 0, 0, 0], ["Ba", "6c", 0.25, 0, 0.5], ["Ga", "6d", 0.25, 0.5, 0], ["Si", "16i", 0.1851, 0.1851, 0.1851], ["Si", "24k", 0, 0.1184, 0.3025]]}}, "notes_on_the_results": {"notes": ["No moments survive from a start with parallel spins."]}, "run_times": {"relaxation_and_ground_state": ["The learned potential PET-MAD, first guess at the structure, which DFT may not use (54 atoms): 12 s on 4 vCPUs (Intel Xeon).", "r²SCAN single point, 4 runs (54 atoms): from 5 s (32 k-points, light settings) to 34 s (3×3×3 k-mesh, spin-polarised) on 16 vCPUs, summing to 61 s.", "r²SCAN relaxation (54 atoms, 32 k-points, 4 steps): 22 s on 16 vCPUs (Intel Xeon).", "r²SCAN single point with band energies (54 atoms, 54 k-points, bands at 19 k-points): 25 s on 16 vCPUs (Intel Xeon).", "Together these used 30 vCPU-minutes."]}}